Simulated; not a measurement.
{"formula": "K2LaNb5O15", "space_group": "P4/mbm", "property": "band gap under pressure", "method": {"name": "r²SCAN, from cells of slightly less and more volume with the shape and atoms relaxed, at 0 K", "program": "dft", "known_error": "In our tests of r²SCAN on nine mostly stiff crystals without moments, the gap's dE/d ln V was on average 1.0 eV from the measured one and its dE/dP 7 meV per GPa, though a soft crystal's error per GPa can be many times that."}, "notes": ["The remaining notes are on the crystal's structure and ground state.", "The gap in r²SCAN is typically 20 to 30% too narrow, by our tests."], "values": {"gap_slope_with_pressure_meV_per_GPa": 14.0, "gap_slope_with_log_volume_eV": -2.34, "least_direct_gap_slope_with_log_volume_eV": -1.7, "hydrostatic_bulk_modulus_GPa": 167}, "structure": {"cell": {"a": 12.624, "c": 3.919}, "sites": [["K", "4g", 0.1709, 0.6709, 0], ["La", "2a", 0, 0, 0], ["Nb", "2c", 0, 0.5, 0.5], ["Nb", "8j", 0.0762, 0.2146, 0.5], ["O", "2d", 0, 0.5, 0], ["O", "4h", 0.2839, 0.7839, 0.5], ["O", "8i", 0.0789, 0.1936, 0], ["O", "8j", 0.0016, 0.6571, 0.5], ["O", "8j", 0.0606, 0.8664, 0.5]], "relaxed_in": "r²SCAN", "starting_structure": "a calculated one from the Materials Project"}, "ground_state": {"method": "r²SCAN", "program": "dft", "energy_above_hull_meV_per_atom": 0, "band_gap_eV": 2.43, "magnetic_order": "none"}, "notes_on_the_results": {"notes": ["With 2% less and more volume (steps of 0.02 in ln V), and the shape and atoms relaxed, the pressure changes by +3.44 and −3.23 GPa, which is a bulk modulus of 167 GPa. Each 1% of volume changes a by 0.38% and c by 0.25%.", "The r²SCAN gap changes by +51 meV when squeezed and by −43 meV when stretched, so dE/d ln V is −2.34 eV and dE/dP is 14.0 meV per GPa.", "The least direct gap changes by +33 meV when squeezed and by −35 meV when stretched, so its dE/d ln V is −1.70 eV and its dE/dP is 10.2 meV per GPa."]}, "run_times": {"this_property": ["r²SCAN relaxation in a fixed cell, 5 runs (46 atoms, 90 k-points): from 35 s (4 steps) to 45 s (5 steps) on 16 vCPUs (AMD EPYC), summing to 3.3 min.", "r²SCAN single point with band energies, 3 runs (46 atoms, 16 k-points, bands at 14 k-points): 14 to 18 s each on 16 vCPUs (AMD EPYC), summing to 48 s.", "Together these used 65 vCPU-minutes."]}}